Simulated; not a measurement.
{"formula": "RbK3ZnSb2", "space_group": "P6_3/mmc", "property": "effective masses", "method": {"name": "r²SCAN+rVV10 without spin–orbit coupling or phonons, as the bare bands' conductivity masses, averaged over each edge's carriers at 300 K", "program": "The DFT code and BoltzTraP2 26.3.1", "known_error": "In our tests against HSE06 with spin–orbit coupling, r²SCAN's mean masses were 8% off for the electrons of 12 semiconductors and 13% off for the holes of nine, which were mostly too light."}, "notes": ["A carrier's mass is the harmonic mean over directions.", "The distance to the next band is the least at one k-point, among the states within 0.1 eV of the edge.", "Spin–orbit coupling on its heavy atoms can change the masses markedly.", "Spin–orbit coupling splits a degenerate valence top, and can make the holes' density-of-states mass lighter.", "The remaining notes are on the crystal's structure and ground state.", "The gap in r²SCAN+rVV10 is typically 20 to 30% too narrow, by our tests.", "With spin–orbit coupling a gap in r²SCAN+rVV10 is usually too narrow, so it needn't be nearer the real one than the gap without."], "structure": {"cell": {"a": 6.052, "c": 17.306}, "sites": [["Rb", "2b", 0, 0, 0.25], ["K", "2a", 0, 0, 0], ["K", "4f", "1/3", "2/3", 0.5976], ["Zn", "2c", "1/3", "2/3", 0.25], ["Sb", "4f", "1/3", "2/3", 0.1075]], "relaxed_in": "r²SCAN+rVV10", "starting_structure": "a calculated one, made by putting other elements into a structure from the Materials Project or the Crystallography Open Database and relaxing it with the learned potential PET-OMat"}, "values": {"electron_mass_mₑ": 0.24, "electron_masses_by_direction_mₑ": {"in the ab plane": 0.25, "along c": 0.21}, "electron_density_of_states_mass_mₑ": 0.23, "effective_density_of_conduction_states_at_300_K_per_cm3": 2.8e+18, "conduction_bottom_at": "Γ", "distance_to_the_next_conduction_band_eV": 0.56, "hole_mass_mₑ": 2.2, "hole_masses_by_direction_mₑ": {"in the ab plane": 10, "along c": 0.87}, "hole_density_of_states_mass_mₑ": 10, "effective_density_of_valence_states_at_300_K_per_cm3": 8.1e+20, "valence_top_at": "Γ", "distance_to_the_next_valence_band_eV": 0.0}, "ground_state": {"method": "r²SCAN+rVV10", "program": "dft", "energy_above_hull_meV_per_atom": 1, "magnetic_order": "none"}, "notes_on_the_results": {"notes": ["Two bands meet at the valence top, to within 5 meV.", "The remaining notes are on the crystal's structure and ground state.", "The crystal's relaxation began in space group C222_1 with 14 atoms in the primitive cell, and ended within 0.03 Å of the higher symmetry of space group P6_3/mmc."]}, "run_times": {"this_property": ["r²SCAN+rVV10 single point with band energies, 6 runs (14 atoms, 24 k-points): from 11 s (bands at 28 k-points) to 2.3 min (bands at 320 k-points) on 16 vCPUs (Intel Xeon), summing to 6.7 min.", "r²SCAN+rVV10 single point with band energies (14 atoms, 24 k-points, bands at 1 k-point): 17 s on 4 vCPUs (Intel Xeon).", "BoltzTraP2, band interpolation and Boltzmann transport (14 atoms, 6 bands, 638 irreducible k-points): 15 s on 4 vCPUs (AMD EPYC).", "Together these used 1.8 vCPU-hours."]}}